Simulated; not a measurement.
{"formula": "Mg2CdO3", "space_group": "P-3m1", "property": "orbital make-up of the electronic states", "method": {"name": "r²SCAN, with Löwdin's projections of the states", "program": "our DFT code", "known_error": "In our tests on 61 crystals, our DFT code and VASP agreed within 0.05 eV on a centre and 1 point on a share nine times in ten, but another choice of orbitals often changes a share by 10 to 60% of itself, and typically moves a centre by 0.1 eV, or by 0.3 for an early metal's d and 0.7 for a metal's p."}, "notes": ["Our DFT code projects the states on free atoms' orbitals, made orthogonal by Löwdin's method, and our own script averages over energy, so counts and shares are approximate.", "A shell's centre is the mean energy of the middle 80% of its filled states, over all its element's atoms, and its marks are the means around their 10% and 90% points. Its count includes its share of the bonds, so a formally empty shell has one too.", "What a shell has below the lowest energy that is counted, as in the 2s bands of N, O and F, is left out, so its count can be short.", "In our tests against measurement (in arXiv:1505.05245 and arXiv:2007.11150), r²SCAN put the d states of Zn and Cd 1.6 to 3.2 eV too high.", "Energies are from the valence-band top, and states are counted down to −12 eV, or −17 for Cd 4d. A shell may have gaps between its marks, so its centre is a mean and needn't be a level. Weight in a distant band can pull a mark far out, and the centre too.", "The shares of the highest filled and the lowest empty state are means over any states that are degenerate with them. Those within 0.3 eV can differ, since a flatter band nearby can outweigh that state.", "The remaining notes are on the crystal's structure and ground state.", "The gap in r²SCAN is typically 20 to 30% too narrow, by our tests."], "caution": "Some of these results are doubtful; see the notes after them.", "structure": {"cell": {"a": 3.08, "c": 7.702}, "sites": [["Mg", "2d", "1/3", "2/3", 0.344], ["Cd", "1a", 0, 0, 0], ["O", "1b", 0, 0, 0.5], ["O", "2d", "1/3", "2/3", 0.8055]], "relaxed_in": "r²SCAN", "starting_structure": "a calculated one from the Open Quantum Materials Database"}, "values": {"filled_shells": {"Cd 4d": {"electrons_per_atom": 9.9, "centre_eV": -6.66, "lower_mark_eV": -7.3, "upper_mark_eV": -4.9}, "O 2p": {"electrons_per_atom": 5.4, "centre_eV": -1.85, "lower_mark_eV": -4.2, "upper_mark_eV": -0.4}}, "shares_within_0.3_eV_of_the_valence_band_top_percent": {"O 2p": 92, "Cd 4d": 6, "the rest": 2}, "shares_within_0.3_eV_of_the_conduction_band_bottom_percent": {"O 2p": 21, "the rest": 79}, "shares_of_the_highest_filled_state_percent": {"O 2p": 94, "Cd 4d": 5, "the rest": 1}, "shares_of_the_lowest_empty_state_percent": {"O 2p": 16, "the rest": 84}}, "ground_state": {"method": "r²SCAN", "program": "our DFT code", "energy_above_hull_meV_per_atom": 53, "magnetic_order": "none"}, "notes_on_the_results": {"notes": ["The rest of the states lies in shells that aren't named, such as most elements' outer s, or in no orbital, as between the atoms. At the conduction-band bottom it is so large that the named shells are a poor description. Most metals' empty p shells aren't projected on, so their neighbours' counts and shares take in part of that weight."]}, "run_times": {"this_property": ["Our DFT code, r²SCAN single point with density of states (6 atoms, 324 k-points, 3,528-point k-mesh for the density of states): 11 s on 4 vCPUs (AMD EPYC)."]}}